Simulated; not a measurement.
{"material": "amorphous Al₀.₉Pr₀.₁O₁.₅ on 4H-SiC", "family": "amorphous insulators on GaN and silicon carbide", "design": {"channel": "4H-SiC", "host": "Al", "guest": "Pr", "share": 0.1, "nitrogen": 0}, "what": "one cell of amorphous Al₀.₉Pr₀.₁O₁.₅", "formula": "Al43Pr5O72", "method": "Quenched from the melt with the learned potential PET-MAD, which also gave the vibrations, and relaxed with its cell in r²SCAN (our DFT code). The gap with vibrations is from one snapshot, so its difference from the gap at rest is noisy. A gap is at Γ. It passes over one filled level for every 20 anions, and up to as many empty ones that are spread over fewer than ten atoms. Our DFT code is version 0.2.0, and VASP is version 6.6.1, in our patched build r10. PET-MAD gives forces in two ways, as the gradient of its energy and by a quicker direct prediction, which needn't agree with it. This cell was quenched with the gradient, and the glasses in the method's own check against measurements with the direct forces. The optical permittivity is from r²SCAN in VASP.", "check_against_measurements": {"summary": "Barriers for holes were compared with 18 photoemission values from three groups, mostly of simple oxides on GaN. A change of insulator within one group's values was 0.63 eV off, against 1.03 eV for predicting no change, but among the metal oxides alone it was hardly better than predicting no change. Barriers for electrons failed the same check (1.6 eV off, no better than no change), and oxynitrides, the interface's own dipole and the other properties are unchecked.", "properties": {"barrier for holes": {"bar": "missed, with an error in a change of 0.63 eV, where 0.5 was allowed and predicting no change gives 1.03", "least_change_taken_as_resolved": "0.65 eV"}}, "failed": {"barrier for electrons": "an error in a change of 1.63 eV, against a bar of 0.50 and 1.60 for predicting no change"}}, "known_limit": "Against 12 measured cases on GaN and SiC, ten of this method's conduction edges were within about 0.8 eV, as often high as low. MgO's was about 3 eV too low, and that of an oxide of Al and Ti 1.5 eV too high. So a change in the barrier for electrons between insulators was no better than predicting none. Where our DFT code holds a lanthanide's 4f shell in the core, it uses pslibrary's PAW files with an added f projector. That projector was set by agreement with VASP, so a repeat in VASP isn't wholly independent.", "caveats": ["The learned potential treated Pr as La. DFT has Pr with its 4f shell in the core, so the edges leave out any 4f levels.", "By our own rule, a cell is partly crystallised if its cations' strongest Bragg peak is over half a perfect crystal's. Glassy ones have 0.15 to 0.4 of it, and some lie between.", "The hybrid's gaps of these glasses can miss those of real films by about 2 eV either way. Silica's is 9.9 eV against a measured 8.9 (Afanas'ev and Stesmans, 2000), and MgO's barriers on GaN are 2.3 eV for holes and 0.1 for electrons, against a measured 1.2 and 2.8 (Supardan and colleagues, 2019)."], "quench_ps": 13.8, "partly_crystallised": false, "density_g_cm3": 3.534, "optical_permittivity_zz": 2.901, "gap_ev": {"r2scan": 4.23, "hse06": 5.267, "dielectric_dependent_pbe0": 6.934, "dielectric_dependent_pbe0_with_vibrations": 6.521}, "cations": {"Al": {"anions_around": 4.419, "median_bond_angstrom": 1.798}, "Pr": {"anions_around": 7.6, "median_bond_angstrom": 2.518}}, "largest_force_left_ev_angstrom": 0.056, "structure_from_learned_potential": {"lattice_angstrom": [[11.254, 0.0, 0.0], [0.0, 11.254, 0.0], [0.0, 0.0, 11.254]], "sites_fractional": [["Al", 0.9823, 0.9082, 0.287], ["O", 0.3217, 0.0118, 0.1042], ["Al", 0.4199, 0.8918, 0.0367], ["O", 0.6809, 0.0071, 0.7377], ["O", 0.6724, 0.9038, 0.3386], ["O", 0.3673, 0.6201, 0.9335], ["O", 0.0232, 0.7106, 0.5692], ["Al", 0.019, 0.2323, 0.4377], ["O", 0.5428, 0.5195, 0.0932], ["Al", 0.6228, 0.5571, 0.237], ["O", 0.174, 0.5235, 0.5075], ["Pr", 0.1427, 0.9152, 0.83], ["O", 0.3007, 0.1248, 0.3171], ["O", 0.5242, 0.7781, 0.9789], ["Al", 0.1605, 0.7545, 0.5076], ["O", 0.7726, 0.4222, 0.7059], ["O", 0.1123, 0.6665, 0.147], ["O", 0.1085, 0.3256, 0.3516], ["O", 0.3344, 0.909, 0.8978], ["O", 0.0427, 0.9687, 0.0025], ["O", 0.9052, 0.4969, 0.4941], ["O", 0.7329, 0.892, 0.0909], ["O", 0.4923, 0.2951, 0.2081], ["O", 0.9193, 0.7704, 0.2626], ["O", 0.7638, 0.6108, 0.2671], ["Al", 0.6719, 0.0016, 0.1957], ["Al", 0.3779, 0.4026, 0.188], ["O", 0.6876, 0.2135, 0.8231], ["Al", 0.2184, 0.3885, 0.4484], ["Al", 0.4867, 0.6809, 0.8554], ["Al", 0.4475, 0.0755, 0.6444], ["Pr", 0.1176, 0.3046, 0.968], ["Al", 0.1608, 0.0282, 0.0911], ["O", 0.0956, 0.0968, 0.443], ["O", 0.6703, 0.564, 0.5739], ["O", 0.1478, 0.2824, 0.7588], ["Al", 0.6637, 0.0931, 0.9279], ["Al", 0.5437, 0.5861, 0.4844], ["O", 0.5343, 0.6986, 0.2276], ["O", 0.4294, 0.5104, 0.5577], ["O", 0.3381, 0.7841, 0.1286], ["Al", 0.2483, 0.0221, 0.4363], ["Al", 0.7159, 0.5729, 0.7258], ["O", 0.8986, 0.2038, 0.3409], ["Al", 0.3595, 0.0687, 0.908], ["O", 0.3216, 0.0878, 0.5557], ["O", 0.9418, 0.3065, 0.8294], ["O", 0.5142, 0.7393, 0.4617], ["Al", 0.8366, 0.9927, 0.7715], ["O", 0.2811, 0.3072, 0.5619], ["Al", 0.0348, 0.9929, 0.5559], ["O", 0.1657, 0.9085, 0.523], ["O", 0.6602, 0.1431, 0.2947], ["O", 0.7605, 0.419, 0.959], ["Al", 0.6828, 0.7941, 0.9781], ["Al", 0.2941, 0.5622, 0.6051], ["Al", 0.7012, 0.145, 0.6589], ["Al", 0.8922, 0.7628, 0.6397], ["Al", 0.6304, 0.8598, 0.7018], ["Al", 0.767, 0.9249, 0.4623], ["O", 0.1053, 0.1535, 0.1759], ["O", 0.0988, 0.0847, 0.6761], ["Al", 0.8927, 0.9282, 0.041], ["Al", 0.4243, 0.6465, 0.113], ["Al", 0.5261, 0.8261, 0.321], ["O", 0.7222, 0.3815, 0.1895], ["O", 0.3339, 0.5473, 0.184], ["O", 0.2946, 0.7231, 0.588], ["O", 0.9166, 0.7682, 0.0275], ["O", 0.8655, 0.1296, 0.6962], ["O", 0.3202, 0.3633, 0.3351], ["O", 0.4993, 0.9307, 0.6221], ["O", 0.6045, 0.5701, 0.8407], ["O", 0.1688, 0.7225, 0.3594], ["O", 0.1244, 0.7261, 0.8974], ["O", 0.7105, 0.8083, 0.827], ["O", 0.9468, 0.9041, 0.6958], ["O", 0.9313, 0.2844, 0.0952], ["Pr", 0.0012, 0.5881, 0.3291], ["Al", 0.2172, 0.2466, 0.2521], ["O", 0.3798, 0.9176, 0.3669], ["Al", 0.6518, 0.5279, 0.9843], ["Al", 0.2194, 0.6007, 0.8842], ["Al", 0.2401, 0.1922, 0.6654], ["O", 0.5108, 0.7373, 0.7116], ["O", 0.5631, 0.4907, 0.3651], ["Pr", 0.4846, 0.3075, 0.4501], ["Al", 0.7901, 0.3296, 0.8328], ["O", 0.1018, 0.5135, 0.9446], ["O", 0.3592, 0.1314, 0.7639], ["O", 0.9003, 0.0133, 0.1894], ["O", 0.7491, 0.8255, 0.5853], ["O", 0.2097, 0.1079, 0.9471], ["O", 0.9279, 0.9335, 0.4403], ["O", 0.8191, 0.0166, 0.9238], ["O", 0.9942, 0.2923, 0.5757], ["O", 0.9228, 0.548, 0.1097], ["Al", 0.8439, 0.4117, 0.0978], ["Al", 0.4331, 0.7942, 0.584], ["O", 0.2653, 0.3151, 0.1196], ["O", 0.5544, 0.1808, 0.6108], ["Al", 0.0039, 0.2143, 0.7132], ["O", 0.2267, 0.5462, 0.7401], ["Al", 0.9486, 0.1664, 0.1932], ["O", 0.5179, 0.9485, 0.1851], ["Al", 0.203, 0.7687, 0.2129], ["Al", 0.0337, 0.6488, 0.0164], ["Al", 0.3869, 0.0165, 0.244], ["Al", 0.6353, 0.2525, 0.1781], ["O", 0.7132, 0.3101, 0.4868], ["O", 0.7227, 0.6553, 0.035], ["O", 0.5129, 0.041, 0.9433], ["O", 0.7445, 0.0727, 0.5123], ["O", 0.132, 0.9177, 0.2243], ["Al", 0.7574, 0.1861, 0.4069], ["Pr", 0.021, 0.4921, 0.6761], ["O", 0.8566, 0.6395, 0.7267], ["Al", 0.7712, 0.4419, 0.5412], ["Al", 0.8336, 0.6886, 0.1488], ["O", 0.6791, 0.134, 0.0816]]}, "structure_after_r2scan": {"lattice_angstrom": [[11.266, 0.085, 0.211], [0.085, 11.268, -0.002], [0.211, -0.002, 11.171]], "sites_fractional": [["Al", 0.9798, 0.9079, 0.2847], ["O", 0.3211, 0.0096, 0.1023], ["Al", 0.4197, 0.8906, 0.0316], ["O", 0.6785, 0.0113, 0.7383], ["O", 0.672, 0.9068, 0.3383], ["O", 0.3636, 0.6164, 0.923], ["O", 0.0233, 0.7067, 0.5657], ["Al", 0.0152, 0.2332, 0.4413], ["O", 0.5452, 0.5232, 0.0945], ["Al", 0.6284, 0.5504, 0.2373], ["O", 0.1768, 0.5226, 0.5043], ["Pr", 0.1441, 0.9178, 0.8282], ["O", 0.2951, 0.12, 0.3169], ["O", 0.5245, 0.7731, 0.9802], ["Al", 0.1617, 0.7549, 0.5058], ["O", 0.7818, 0.4222, 0.7073], ["O", 0.1143, 0.6666, 0.1405], ["O", 0.1065, 0.3238, 0.3525], ["O", 0.3358, 0.9077, 0.8939], ["O", 0.0414, 0.9704, 0.0012], ["O", 0.9095, 0.4926, 0.489], ["O", 0.7312, 0.8943, 0.0894], ["O", 0.4923, 0.3004, 0.2066], ["O", 0.9156, 0.7719, 0.2639], ["O", 0.7641, 0.6105, 0.2698], ["Al", 0.6684, 0.0047, 0.1958], ["Al", 0.3734, 0.4024, 0.1876], ["O", 0.6845, 0.2163, 0.8209], ["Al", 0.2138, 0.3829, 0.4499], ["Al", 0.4864, 0.679, 0.8551], ["Al", 0.4471, 0.0763, 0.6419], ["Pr", 0.1153, 0.3039, 0.9691], ["Al", 0.1594, 0.0267, 0.0895], ["O", 0.0932, 0.0984, 0.4507], ["O", 0.6758, 0.5616, 0.5754], ["O", 0.1457, 0.2838, 0.7613], ["Al", 0.6609, 0.0919, 0.9241], ["Al", 0.5517, 0.5869, 0.4877], ["O", 0.5374, 0.6977, 0.2327], ["O", 0.4353, 0.5104, 0.5608], ["O", 0.341, 0.7837, 0.1294], ["Al", 0.2462, 0.0219, 0.4423], ["Al", 0.7212, 0.5721, 0.7253], ["O", 0.8984, 0.2042, 0.3445], ["Al", 0.3593, 0.0672, 0.9081], ["O", 0.3192, 0.0856, 0.5598], ["O", 0.9382, 0.2939, 0.8392], ["O", 0.5209, 0.7396, 0.4645], ["Al", 0.8345, 0.994, 0.7668], ["O", 0.2838, 0.3077, 0.563], ["Al", 0.0295, 0.9937, 0.5611], ["O", 0.1622, 0.908, 0.5272], ["O", 0.6609, 0.1487, 0.2938], ["O", 0.7637, 0.4216, 0.9601], ["Al", 0.6833, 0.795, 0.9782], ["Al", 0.2952, 0.5615, 0.5996], ["Al", 0.6982, 0.1489, 0.6549], ["Al", 0.8929, 0.7628, 0.6397], ["Al", 0.6299, 0.8625, 0.7026], ["Al", 0.7674, 0.9232, 0.4597], ["O", 0.1043, 0.1527, 0.1764], ["O", 0.0986, 0.0827, 0.6837], ["Al", 0.8904, 0.9303, 0.0385], ["Al", 0.4313, 0.6479, 0.1248], ["Al", 0.5286, 0.8271, 0.3234], ["O", 0.7187, 0.387, 0.1899], ["O", 0.3353, 0.5492, 0.19], ["O", 0.2962, 0.723, 0.5839], ["O", 0.9166, 0.77, 0.0278], ["O", 0.8668, 0.128, 0.6855], ["O", 0.3177, 0.3576, 0.3349], ["O", 0.5004, 0.9313, 0.622], ["O", 0.6088, 0.5718, 0.8412], ["O", 0.1669, 0.7233, 0.3563], ["O", 0.1226, 0.7256, 0.8908], ["O", 0.7117, 0.8134, 0.826], ["O", 0.9476, 0.9032, 0.6932], ["O", 0.9313, 0.2863, 0.0992], ["Pr", 0.0021, 0.5917, 0.3274], ["Al", 0.2161, 0.2437, 0.2507], ["O", 0.3776, 0.9153, 0.3717], ["Al", 0.6554, 0.5324, 0.9839], ["Al", 0.218, 0.5991, 0.8777], ["Al", 0.2414, 0.1932, 0.669], ["O", 0.5127, 0.7397, 0.7127], ["O", 0.5689, 0.4885, 0.3693], ["Pr", 0.4827, 0.3149, 0.4521], ["Al", 0.7894, 0.3277, 0.8346], ["O", 0.1002, 0.512, 0.9408], ["O", 0.3605, 0.1343, 0.7655], ["O", 0.8967, 0.0151, 0.1894], ["O", 0.7513, 0.8254, 0.5853], ["O", 0.2088, 0.1073, 0.948], ["O", 0.9287, 0.9346, 0.4399], ["O", 0.8192, 0.0185, 0.9201], ["O", 0.9998, 0.2964, 0.5811], ["O", 0.9243, 0.5495, 0.1106], ["Al", 0.845, 0.4153, 0.0985], ["Al", 0.4345, 0.795, 0.5863], ["O", 0.2641, 0.3163, 0.1178], ["O", 0.5512, 0.182, 0.6069], ["Al", 0.0039, 0.2129, 0.7168], ["O", 0.2208, 0.5439, 0.7332], ["Al", 0.948, 0.1663, 0.1949], ["O", 0.5177, 0.9478, 0.1877], ["Al", 0.2016, 0.7665, 0.2081], ["Al", 0.0333, 0.65, 0.0135], ["Al", 0.3817, 0.0095, 0.2437], ["Al", 0.635, 0.2561, 0.1757], ["O", 0.7154, 0.3059, 0.4966], ["O", 0.7253, 0.6574, 0.0361], ["O", 0.5116, 0.0358, 0.9433], ["O", 0.74, 0.0698, 0.5101], ["O", 0.1288, 0.9156, 0.2187], ["Al", 0.7547, 0.1846, 0.4074], ["Pr", 0.0225, 0.4935, 0.674], ["O", 0.8593, 0.6394, 0.7279], ["Al", 0.7768, 0.4378, 0.5415], ["Al", 0.8329, 0.6907, 0.1509], ["O", 0.674, 0.1357, 0.0779]]}, "run_times": ["r²SCAN and HSE06 on the channel's crystal in our DFT code (8 atoms): 8 s on 16 vCPUs (Intel Xeon).", "melt and quench of the insulator on the channel with PET-MAD, 10 runs (290 atoms): 682 to 1,990 s each on 16 vCPUs (AMD EPYC, Intel Xeon).", "r²SCAN relaxation of the stack in our DFT code, 10 runs (386 atoms): 260 to 548 s each on 16 vCPUs (Intel Xeon).", "melt, quench and vibrations of the glass with PET-MAD, on its energy's gradient, 6 runs (120 atoms): 4,096 to 5,014 s each on 4 vCPUs (AMD EPYC).", "r²SCAN relaxation of the glass in our DFT code, 6 runs (120 atoms): 87 to 189 s each on 16 vCPUs (AMD EPYC, Intel Xeon).", "levels of the glass in our DFT code, once with HSE06 and twice with dielectric-dependent PBE0, 6 runs (120 atoms): 158 to 333 s each on 16 vCPUs (AMD EPYC, Intel Xeon)."]}